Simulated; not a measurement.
{"formula": "C6H8Cl2N2Pd", "space_group": "P2/c", "property": "Bader charges", "method": {"name": "r²SCAN+rVV10, with Bader's analysis of the density", "program": "our DFT code", "known_error": "In our tests on over 100 crystals, our DFT code's and VASP's mean charges of an element differed by 0.01 e in the median, and by about 0.3 e at most, in perchlorates, where our DFT code's match a calculation with all the electrons."}, "notes": ["Sites are numbered by element in the order of the structure's list, and are given only where an element's atoms differ by 0.05 e or more.", "A Bader charge is not an oxidation state: in a salt it's usually smaller, and in an alloy it also counts how the atoms share the space.", "Our own script averages the atoms' charges, and gives any maximum of the density on a bond between two like atoms of a non-metal or metalloid to those atoms."], "caution": "The crystal's structure or ground state is in some doubt; see the notes after the results.", "structure": {"cell": {"a": 6.931, "b": 10.367, "c": 6.566, "beta": 116.03}, "sites": [["N", "4g", 0.215, 0.1457, 0.313], ["H", "4g", 0.1943, 0.4081, 0.8129], ["H", "4g", 0.2763, 0.1376, 0.1965], ["H", "4g", 0.34, 0.1366, 0.4712], ["H", "4g", 0.3947, 0.3833, 0.3791], ["Pd", "2e", 0, 0.0002, 0.25], ["C", "4g", 0.1098, 0.2697, 0.2854], ["C", "4g", 0.1106, 0.5006, 0.2867], ["C", "4g", 0.2221, 0.3851, 0.3231], ["Cl", "4g", 0.2707, 0.1528, 0.8419]], "relaxed_in": "r²SCAN+rVV10", "starting_structure": "a measured one from the Crystallography Open Database"}, "values": {"mean_charges_e": {"N": -1.1, "H": 0.26, "Pd": 0.7, "C": 0.1, "Cl": -0.59}, "charges_of_unlike_sites_e": {"H1": 0.08, "H2": 0.45, "H3": 0.46, "H4": 0.06, "C1": 0.32, "C2": -0.01, "C3": -0.02}, "mean_basin_volumes_Å3": {"N": 11.5, "H": 5.2, "Pd": 17.1, "C": 10.6, "Cl": 31.2}}, "ground_state": {"method": "r²SCAN+rVV10", "program": "our DFT code", "energy_above_hull_meV_per_atom": 206, "magnetic_order": "none"}, "notes_on_the_results": {"notes": ["The remaining notes are on the crystal's structure and ground state.", "In our tests on crystals of molecules, so narrow a gap in r²SCAN+rVV10 was typically 25 to 40% narrower than HSE06's."]}, "run_times": {"this_property": ["Our DFT code, r²SCAN+rVV10 single point with Bader charges (38 atoms, 96 k-points): 22 s on 16 vCPUs (AMD EPYC)."]}}